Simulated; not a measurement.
{"formula": "MoPt6Cu", "space_group": "P4/mmm", "property": "relaxed structure and formation energy", "method": {"name": "r²SCAN", "program": "our DFT code", "known_error": "On alloys and other crystals with few anions or none in our tests, it missed measured formation enthalpies by 0.05 eV per atom and volumes by 1.5% on average. Its competing phases and elements may have used any of our builds. Put on one zero, their energies agreed within 0.13 meV per atom in nine of ten, but about one magnetic run in fifty ended in another state."}, "notes": ["A learned potential took the relaxation's first steps, and DFT finished it. No distortion of lower symmetry was looked for, except any that an order of spins or orbitals brings, so the crystal may be unstable against one.", "The values with spin–orbit coupling rest on a further run, with no atom moved. All the others leave it out. In our tests on six compounds, our DFT code and VASP differed by 0.01 eV per atom on average in the coupling's effect on the formation energy.", "The hull is built from a list of measured and predicted phases of these elements, in the same method. Most of those were relaxed by a learned potential and then loosely by DFT, which in a few left the potential's cell as it was.", "In our tests the cohesive energies of 22 transition metals missed by 0.4 eV per atom on average, and a compound carries its elements' errors in proportion.", "The states at the Fermi level are averaged over about 0.1 eV.", "A label such as Pt1 counts that element's sites, in the structure's order.", "The formation energy is relative to bcc Mo, fcc Pt and fcc Cu."], "caution": "Some of these results are doubtful; see the notes after them.", "values": {"formation_energy_eV_per_atom": -0.263, "energy_above_hull_meV_per_atom": 0, "cohesive_energy_eV_per_atom": 5.71, "band_gap_eV": 0.0, "states_at_fermi_level_per_eV_per_atom": 0.63, "unenhanced_sommerfeld_coefficient_mJ_per_K2_per_mol_of_atoms": 1.5, "density_g_per_cm3": 18.64, "volume_Å3_per_atom": 14.81, "magnetic_order": "none", "formation_energy_with_spin_orbit_eV_per_atom": -0.248, "band_gap_with_spin_orbit_eV": 0.0, "states_at_fermi_level_with_spin_orbit_per_eV_per_atom": 0.64, "dimensions_of_bonding": 3, "is_polar": false, "nearest_neighbours_Å": {"Mo–Pt": 2.73, "Pt–Pt": 2.73, "Pt–Cu": 2.77}, "neighbours": {"Mo": "12 Pt (8 at 2.73 and 4 at 2.77 Å) [cuboctahedron]", "Pt1": "8 Pt at 2.75 Å, 2 Mo at 2.77 Å and 2 Cu at 2.77 Å [cuboctahedron]", "Pt2": "8 Pt (2 at 2.73, 4 at 2.75 and 2 at 2.80 Å), 2 Mo at 2.73 Å and 2 Cu at 2.77 Å [cuboctahedron]", "Cu": "12 Pt at 2.77 Å [cuboctahedron]"}, "shortest_distances_of_other_pairs_Å": {"Mo–Mo": 3.87, "Cu–Cu": 3.87, "Mo–Cu": 3.91}, "lowest_mixture_of_other_formulas": [{"formula": "MoPt4", "space_group": "I4/m", "share_of_atoms": 0.625, "formation_energy_eV_per_atom": -0.279, "structure_is_by_analogy": true}, {"formula": "Pt3Cu", "space_group": "Cmmm", "share_of_atoms": 0.25, "formation_energy_eV_per_atom": -0.141, "structure_is_from": "Alexandria"}, {"formula": "PtCu", "space_group": "R-3m", "share_of_atoms": 0.125, "formation_energy_eV_per_atom": -0.184, "structure_is_from": "the Materials Project"}], "energy_above_that_mixture_meV_per_atom": -30}, "structure": {"cell": {"a": 5.532, "c": 3.872}, "sites": [["Mo", "1a", 0, 0, 0], ["Pt", "2f", 0, 0.5, 0], ["Pt", "4k", 0.2468, 0.2468, 0.5], ["Cu", "1c", 0.5, 0.5, 0]], "relaxed_in": "r²SCAN", "before_relaxation": {"source": "a guess, made by putting other elements into another crystal's structure, and relaxing or resizing it with learned potentials", "space_group": "P4/mmm", "cell": {"a": 5.525, "c": 3.881}, "sites": [["Mo", "1a", 0, 0, 0], ["Pt", "2f", 0, 0.5, 0], ["Pt", "4k", 0.2494, 0.2494, 0.5], ["Cu", "1c", 0.5, 0.5, 0]]}}, "notes_on_the_results": {"notes": ["Learned potentials relaxed some other structures of this formula and put them higher, and DFT didn't calculate them, so one may still be lower.", "The relaxed crystal is itself among the listed phases, one built by analogy with a form of UPt₆Cu.", "No lower state came from starting with parallel or opposed spins."]}, "run_times": {"relaxation_and_ground_state": ["The learned potential PET-MAD, first guess at the structure, which DFT may not use (8 atoms): 11 s on 4 vCPUs (Intel Xeon).", "Our DFT code, r²SCAN single point, 11 runs: from 8 s (8 atoms, 300 k-points, light settings) to 30 s (16 atoms, 160 k-points, spin-polarised, light settings) on 4 vCPUs (AMD EPYC), summing to 3.1 min.", "Our DFT code, r²SCAN single point (16 atoms, 160 k-points, spin-polarised, light settings): 20 s on 16 vCPUs (AMD EPYC).", "Our DFT code, r²SCAN relaxation (8 atoms, 300 k-points, 5 steps): 17 s on 4 vCPUs (AMD EPYC).", "Our DFT code, r²SCAN single point with band energies (8 atoms, 350 k-points, bands at 194 k-points): 18 s on 4 vCPUs (AMD EPYC).", "Our DFT code, r²SCAN single point with density of states (8 atoms, 250 k-points, 2,000-point k-mesh for the density of states): 22 s on 4 vCPUs (AMD EPYC).", "Our DFT code, r²SCAN+SOC single point with density of states (8 atoms, 250 k-points, 2,000-point k-mesh for the density of states): 20 s on 16 vCPUs (AMD EPYC).", "Together these used 27 vCPU-minutes."]}}